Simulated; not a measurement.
{"formula": "Ca2GaBiAs", "space_group": "P2_1/m", "property": "band gap", "method": {"name": "HSE06, without phonons or spin–orbit coupling, but for the values that name the coupling", "program": "dft", "known_error": "In our tests HSE06 closed several narrow gaps, of up to 0.3 eV, and an optical one of 0.75 eV. A zero can also be false where the real crystal has a lower symmetry."}, "structure": {"cell": {"a": 7.185, "b": 4.336, "c": 9.463, "beta": 106.24}, "sites": [["Ca", "2e", 0.2302, 0.25, 0.4894], ["Ca", "2e", 0.2329, 0.25, 0.8954], ["Ga", "2e", 0.4931, 0.25, 0.2865], ["Bi", "2e", 0.7362, 0.25, 0.8263], ["As", "2e", 0.8344, 0.25, 0.3137]], "relaxed_in": "r²SCAN+rVV10", "starting_structure": "a calculated one from the Alexandria database"}, "values": {"band_gap_eV": 0.0, "band_gap_with_spin_orbit_eV": 0.0}, "ground_state": {"method": "r²SCAN+rVV10", "program": "dft", "energy_above_hull_meV_per_atom": 117, "band_gap_eV": 0.0, "band_gap_with_spin_orbit_eV": 0.0, "magnetic_order": "none"}, "notes_on_the_results": {"notes": ["When HSE06 is made self-consistent with spin–orbit coupling, there is still no gap."]}, "run_times": {"this_property": ["HSE06 single point with band energies (10 atoms, 60 k-points, bands at 7 k-points): 59 s on 16 vCPUs (Intel Xeon).", "r²SCAN+SOC single point with band energies (10 atoms, 96 k-points, with a search for the band edges over many further k-points): 57 s on 16 vCPUs (Intel Xeon).", "HSE06+SOC single point with band energies (10 atoms, 60 k-points, bands at 4 k-points): 4.6 min on 32 vCPUs (Intel Xeon).", "r²SCAN single point (10 atoms, 36 k-points): 10 s on 4 vCPUs (Intel Xeon).", "r²SCAN single point (10 atoms, 320 k-points): 19 s on 16 vCPUs (Intel Xeon).", "r²SCAN single point with band energies (10 atoms, 168 k-points, bands at 234 k-points): 25 s on 16 vCPUs (Intel Xeon).", "Together these used 3.2 vCPU-hours."]}}